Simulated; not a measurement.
{"formula": "LiAlTeSe", "space_group": "Cc", "property": "Bader charges", "method": {"name": "r²SCAN+rVV10, with Bader's analysis of the density", "program": "our DFT code", "known_error": "In our tests on over 100 crystals, our DFT code's and VASP's mean charges of an element differed by 0.01 e in the median, and by about 0.3 e at most, in perchlorates, where our DFT code's match a calculation with all the electrons."}, "notes": ["A Bader charge is not an oxidation state: in a salt it's usually smaller, and in an alloy it also counts how the atoms share the space.", "Our own script averages the atoms' charges, and gives any maximum of the density on a bond between two like atoms of a non-metal or metalloid to those atoms.", "The values leave out spin–orbit coupling.", "The remaining notes are on the crystal's structure and ground state.", "The gap in r²SCAN+rVV10 is typically 20 to 30% too narrow, by our tests.", "With spin–orbit coupling a gap in r²SCAN+rVV10 is usually too narrow, so it needn't be nearer the real one than the gap without."], "values": {"mean_charges_e": {"Li": 0.88, "Al": 2.13, "Te": -1.45, "Se": -1.57}, "mean_basin_volumes_Å3": {"Li": 4.0, "Al": 7.2, "Te": 50.8, "Se": 42.6}}, "structure": {"cell": {"a": 8.622, "b": 8.643, "c": 6.965, "beta": 126.36}, "sites": [["Li", "4a", 0, 0.142, 0], ["Al", "4a", 0.0285, 0.3851, 0.4988], ["Te", "4a", 0.1539, 0.1313, 0.7495], ["Se", "4a", 0.1347, 0.3887, 0.2482]], "relaxed_in": "r²SCAN+rVV10", "starting_structure": "a calculated one, made by putting other elements into a structure from the Materials Project or the Crystallography Open Database and relaxing it with the learned potential PET-OMat"}, "ground_state": {"method": "r²SCAN+rVV10", "program": "our DFT code", "energy_above_hull_meV_per_atom": 11, "magnetic_order": "none"}, "run_times": {"this_property": ["Our DFT code, r²SCAN+rVV10 single point with Bader charges (8 atoms, 200 k-points): 23 s on 4 vCPUs (AMD EPYC)."]}}